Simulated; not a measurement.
{"formula": "Y4Ir2Ga", "space_group": "R-3m", "property": "optical response and colour of a metal", "method": {"name": "r²SCAN", "program": "dft", "known_error": "In our tests on 21 metals, its reflectance near 633 nm missed the measured one by 4 percentage points in the median, but by 19 to 28 in copper, TiN and AuAl₂, and in an earlier test by 38 in VN."}, "notes": ["The spectrum is that of independent particles, without local fields or spin–orbit coupling. The free electrons' damping isn't calculated, but taken as 0.1 eV. The transitions between bands are smeared by 0.1 eV, and their lifetimes, which would smooth peaks and dips, are left out.", "A reflectance is a flat surface's at normal incidence, and the colour is that of its mirror reflection in daylight. They and ε are means over polarisations. The film is free-standing and has that mean ε, and the sunlight is AM1.5G. The sphere is far smaller than the wavelength, and a value for a range is a mean over photon energy.", "The lowest plasmon is taken as the first energy at which ε₁ rises through zero with an ε₂ under 2, or under 5 if that zero is sharp. The strongest peak of energy loss can lie far higher. Over 8 eV ε₁ often grazes zero, so the plasmon can be many eV wide, and another zero could have counted. Its energy hasn't been tested against measurement."], "structure": {"cell": {"a": 4.873, "c": 23.659}, "sites": [["Y", "6c", 0, 0, 0.1285], ["Y", "6c", 0, 0, 0.3801], ["Ir", "6c", 0, 0, 0.2514], ["Ga", "3a", 0, 0, 0]], "relaxed_in": "r²SCAN", "starting_structure": "a calculated one from the Alexandria database"}, "values": {"unscreened_plasma_energy_of_free_electrons_eV": 3.71, "least_unscreened_plasma_energy_over_polarisations_eV": 3.65, "polarisation_of_plasmon_and_onset": "none, as they are those of the mean ε", "lowest_plasmon_eV": 12.12, "interband_onset_eV": null, "reflectance_percent": {"450 nm": 37, "550 nm": 43, "633 nm": 44, "650 nm": 46}, "permittivity_at_633_nm": {"ε1": 0.33, "ε2": 11}, "interband_ε2": {"0.5 eV": 47, "0.75 eV": 37, "1 eV": 28, "1.25 eV": 23, "1.5 eV": 18, "2 eV": 11, "3 eV": 11, "5 eV": 13}, "colour_CIELAB": {"L*": 71, "a*": -1, "b*": 5, "C*": 5}, "sunlight_absorbed_by_an_opaque_piece_percent": 48, "daylight_through_a_10_nm_film_percent": 36, "width_of_hyperbolic_range_eV": 0.0, "absorption_of_a_small_sphere_in_water_um2_per_um3": {"400 to 700 nm": 19, "700 to 1350 nm": 6.9}, "mean_interband_ε2_from_800_to_2500_nm": 30}, "ground_state": {"method": "r²SCAN", "program": "dft", "energy_above_hull_meV_per_atom": 62, "magnetic_order": "none"}, "notes_on_the_results": {"notes": ["The free electrons' plasma energy is 3.71 eV (3.6 across c and 3.8 along c). The mean ε₁ first rises through zero at 1.94 eV, but with an ε₂ of 11 that is too damped to count as a plasmon. The lowest zero that is sharp, or has little loss, is the plasmon at 12.12 eV.", "Up to 8 eV, the mean ε₂ of the transitions between bands has a local peak of 13 at 4.3 eV. It is already over 1 at 0.3 eV, the lowest energy that is looked at, so no onset is given. A clear window, in which it stays under 1 just above the plasmon, is looked for only where the plasmon lies under 5 eV.", "At 633 nm, by axis, ε is 0.63 + 12i across c and −0.27 + 10i along c.", "The absorption of a small sphere of it in water has no strong, clear peak between 0.5 and 5 eV, but rises to 42 μm² per μm³ by 5 eV. The sphere's plasmon needs ε₁ near −3.5 and a small ε₂.", "From 1.32 eV to 1.59 eV, ε₁ is negative for one polarisation and positive for another, and that is the widest of several such stretches. But to count as hyperbolic it has to be larger in size than ε₂ in both, and no such range is 0.05 eV wide. Within that stretch it comes nearest at 1.44 eV, where ε is 0.99 + 20i across c and −10 + 18i along c."]}, "run_times": {"this_property": ["r²SCAN single point with independent-particle optics (7 atoms, 392 k-points, 123 bands, k·p interpolation between the k-points): 72 s on 4 vCPUs (AMD EPYC)."]}}